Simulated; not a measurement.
{"formula": "Y4MgSn4", "space_group": "Pnma", "property": "electric field gradients and quadrupole couplings", "method": {"name": "r²SCAN", "program": "dft", "known_error": "In our tests on 74 crystals, 83 quadrupole couplings of various elements lay typically 10% from the measured ones, and within 25% four times in five, though small ones can be far off."}, "notes": ["The gradients are for atoms at rest. Vzz is the tensor's principal value of largest size. A coupling is the size of eQVzz/h, for the isotope's tabulated quadrupole moment Q (Stone, IAEA, INDC(NDS)-0833, 2021). A site's number counts its element's sites in the structure's order.", "Spin–orbit coupling is left out, which can move the gradients at and beside Sn. In our tests it moved some heavy elements' by next to nothing, and Bi's in Bi₂Se₃ by over half."], "caution": "Some of these results are doubtful; see the notes after them.", "values": {"sites": {"Y1": {"Vzz_1e21_V_per_m2": 1.86, "asymmetry": 0.05}, "Y2": {"Vzz_1e21_V_per_m2": -1.82, "asymmetry": 0.5}, "Mg": {"Vzz_1e21_V_per_m2": -0.96, "asymmetry": 0.68, "Vzz_axis": "towards a neighbouring Sn", "isotope": "25Mg", "quadrupole_coupling_size_MHz": 4.61, "highest_NQR_line_MHz": 1.29}, "Sn1": {"Vzz_1e21_V_per_m2": 12.9, "asymmetry": 0.69}, "Sn2": {"Vzz_1e21_V_per_m2": 18.3, "asymmetry": 0.65}, "Sn3": {"Vzz_1e21_V_per_m2": -15.9, "asymmetry": 0.93}}}, "structure": {"cell": {"a": 7.622, "b": 15.481, "c": 8.194}, "sites": [["Y", "8d", 0.0008, 0.0918, 0.1833], ["Y", "8d", 0.1637, 0.6278, 0.3297], ["Mg", "4c", 0.1635, 0.25, 0.4912], ["Sn", "4c", 0.0244, 0.25, 0.9065], ["Sn", "4c", 0.3023, 0.25, 0.1508], ["Sn", "8d", 0.182, 0.0378, 0.5371]], "relaxed_in": "r²SCAN", "starting_structure": "a guess, made by putting other elements into another crystal's structure, and relaxing or resizing it with learned potentials"}, "ground_state": {"method": "r²SCAN", "program": "dft", "energy_above_hull_meV_per_atom": 0, "magnetic_order": "none"}, "notes_on_the_results": {"notes": ["At Y1, Y2, Sn1, Sn2 and Sn3, a coarser mesh of k-points may change the gradient by up to a quarter, or by 0.04 × 10²¹ V/m² where it is small.", "Where the asymmetry is near 1, Vzz's sign and axis say little."]}, "run_times": {"this_property": ["r²SCAN single point with electric field gradients, 2 runs (36 atoms): 55 s (64 k-points) and 95 s (120 k-points) on 16 vCPUs (Intel Xeon)."]}}